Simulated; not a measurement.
{"property": "migration barrier, by several methods", "host": "Al2O3", "host_structure": "corundum", "defect": "interstitial Ru", "charge": 1, "unpaired_electrons": 1, "definition": "The highest point of the lowest path that was found on which the guest can travel without end in at least one direction, counted from the defect's lowest form (a form is a relaxed local minimum), at a fixed charge and spin. As for diffusion in equilibrium, the path needn't pass through that form, though a guest that starts there has to get out of it first. The guest may take a host atom's site while that atom stays beside it (within 3.3 Å for the lowest form, unless the path has a lower one, and about 4.7 Å on the way, or 0.3 Å more in the larger cell). It leaves out the energy to form the defect, and any trapping at others. That path is r²SCAN's, for travel within the (0 0 1) plane. A rough first look in r²SCAN tried the charges +4, +3, +2 and +1. This one was taken as the lowest of those over part of the gap. It needn't be the stable one at a given Fermi level.", "in_every_method": "The structures are r²SCAN's, in fixed supercells on the host's r²SCAN lattice, and the other methods' values are at those. A method shares the doubts of those that it builds on. There is no zero-point, thermal or spin–orbit term, and the two functionals have no added dispersion term. The number of unpaired electrons is held. A charged cell has a uniform background, and no correction, which would nearly cancel in a barrier.", "check_against_measurements": "The only measured barriers of interstitials in oxides were of H, Li and He in TiO₂, SnO₂ and In₂O₃. The methods agreed far better with each other than with those. The search can miss a lower form or path, which no later method would mend, and a measured barrier can include trapping or be along a harder direction.", "methods": [{"method": "r²SCAN", "program": "dft", "how": "Plane-wave PAW DFT, on the host's r²SCAN lattice, with the supercell fixed and all atoms free. Forms were relaxed from many starts and joined by climbing-image elastic bands, in r²SCAN at 420 eV, in 80 sites with one mean-value k-point. The search then went on from its low forms and hops in 270 sites with the Γ point. In all it took 92 relaxations and 56 bands in r²SCAN. r²SCAN's barrier is from single points on the deciding structures, at 520 eV with one mean-value k-point. Those runs were made earlier, and aren't among the times below.", "known_error": "It missed 5 measured barriers in oxides by 0.42 eV on average (at worst 1.16 too low).", "barrier_eV": 2.81}, {"method": "HSE06", "program": "dft", "how": "r²SCAN's value, plus the change from r²SCAN to HSE06 in self-consistent single points, in 80 sites at 520 eV with one mean-value k-point.", "known_error": "It missed 5 measured barriers in oxides by 0.44 eV on average (at worst 1.17 too low).", "barrier_eV": 2.83}, {"method": "RPA+ on r²SCAN's orbitals", "program": "dft", "how": "r²SCAN's value, plus the change from r²SCAN to exact exchange with random-phase correlation and a local short-range correction, evaluated once on r²SCAN's orbitals. That is for the whole cell of 80 sites at 500 eV, without the cores' correlation, at the one k-point (½, ½, 0).", "known_error": "It missed 5 measured barriers in oxides by 0.47 eV on average (at worst 1.16 too low). Another k-point moved its change by up to 0.24 eV in a test with a small gap, and by 0.03 or less in four others.", "barrier_eV": 2.98, "each_run_with_its_scf": ["8.2 minutes on 32 vCPUs, with 18 GiB", "9.8 minutes on 32 vCPUs, with 19 GiB"]}, {"method": "RPA+ on HSE06's orbitals", "program": "dft", "how": "HSE06's value, plus the change from HSE06 to exact exchange with random-phase correlation and a local short-range correction, evaluated once on HSE06's orbitals. That is for the whole cell of 80 sites at 500 eV, without the cores' correlation, at the one k-point (½, ½, 0).", "known_error": "It missed 5 measured barriers in oxides by 0.47 eV on average (at worst 1.16 too low). Other k-points moved its change by up to 0.05 eV in five hops in Si and Ge.", "barrier_eV": 2.95, "each_run_with_its_scf": ["10.0 minutes on 32 vCPUs, with 26 GiB", "11.6 minutes on 32 vCPUs, with 26 GiB"]}, {"method": "CCSD(T) embedded in RPA+", "program": "dft", "how": "The value in RPA+ on HSE06's orbitals, plus the change when coupled cluster with singles, doubles and perturbative triples replaces it for a region around the defect, in the same cell and at the same k-point. It keeps about 8 to 11 virtual natural orbitals for each occupied one, with an MP2 correction for more. The rest of the crystal stays in RPA+.", "known_error": "It missed 5 measured barriers in oxides by 0.46 eV on average (at worst 1.13 too low). A larger region or more virtual orbitals moved it by up to 0.03 eV in five simple closed-shell hops.", "why_null": "It wasn't run, since a region of whole shells, with all the nearest neighbours of the atoms that change, would have over about 33 occupied orbitals, the limit that was set for these machines' memory.", "barrier_eV": null}], "structures": {"about": "r²SCAN's places in the smaller cell, in Å, of the atoms near the change, at the minimum and then at the saddle, where like atoms are paired by nearness. The saddle needn't lie beside the minimum, so the arrows needn't show a single hop, and an atom's periodic image may be nearer to the guest than the place that is shown.", "unit_cell_ang": [[4.759, 0.0, 0.0], [-2.379, 4.121, 0.0], [0.0, 0.0, 12.995]], "supercell_ang": [[4.759, 8.242, 0.0], [-4.759, 8.242, 0.0], [0.0, -5.495, 8.663]], "atoms": ["Ru 0.00 0.00 0.00 → -0.02 1.93 -0.20", "Al 0.00 2.81 0.28 → 0.02 2.84 1.94", "O -0.74 4.27 1.09 → -0.77 4.29 1.18", "O -0.98 1.57 1.24 → -1.04 1.31 1.36", "O 1.65 2.62 1.09 → 1.74 2.67 1.21", "O 0.92 4.12 3.25 → 0.82 4.05 3.20", "O 0.74 4.02 -1.07 → 0.75 4.02 -1.22", "O 0.81 1.55 -1.13 → 1.24 1.38 -1.61", "O -1.44 2.73 -1.07 → -1.64 2.65 -1.24", "O -1.67 2.89 3.28 → -1.52 2.86 3.20", "O 0.76 1.27 3.31 → 0.70 1.42 3.19", "O -0.81 -1.55 1.13 → -0.76 -1.50 1.09", "O 1.76 0.08 1.11 → 1.61 0.17 1.05", "O -1.76 -0.08 -1.11 → -1.69 -0.15 -1.08", "Al 0.04 -0.06 -2.23 → 0.02 0.00 -1.93", "Al -0.03 0.06 2.23 → -0.01 -0.08 1.96", "O 0.99 -1.57 -1.24 → 0.94 -1.37 -1.10", "Al 0.00 2.77 4.11 → -0.01 2.76 4.36", "Al 0.01 2.75 -2.40 → 0.06 2.79 -2.49", "Al -2.43 1.42 -0.21 → -2.46 1.35 -0.27", "Al 2.45 1.39 -0.24 → 2.52 1.36 -0.32", "Al 0.01 5.49 -0.24 → 0.01 5.34 -0.26", "Al -0.01 5.50 2.41 → -0.05 5.58 2.41", "Al 2.37 4.12 1.92 → 2.46 4.18 1.93", "Al -2.39 4.14 1.92 → -2.44 4.17 1.92", "Al 0.00 -2.81 -0.27 → 0.00 -2.73 -0.26", "Al -2.45 -1.39 0.25 → -2.41 -1.40 0.24", "Al 2.43 -1.42 0.22 → 2.40 -1.37 0.23", "Al 2.40 1.38 2.41 → 2.45 1.40 2.41", "Al -2.41 1.42 2.44 → -2.46 1.32 2.47", "O 1.45 5.48 1.08 → 1.45 5.47 1.10", "O -0.71 1.26 -3.29 → -0.67 1.26 -3.26", "O -3.15 2.67 1.10 → -3.11 2.64 1.10", "O 1.44 -2.73 1.07 → 1.44 -2.70 1.08", "O -1.65 -2.62 -1.09 → -1.64 -2.65 -1.09", "O 3.10 -0.13 -1.09 → 3.17 -0.18 -1.05", "O -3.09 0.13 1.09 → -3.14 0.09 1.08"]}, "run_times": ["r²SCAN single point, in the DFT code, 2 runs (81 atoms): 10 to 12 s each on 16 vCPUs (AMD EPYC).", "HSE06 single point, in the DFT code, 2 runs (81 atoms): 38 to 58 s each on 16 vCPUs (AMD EPYC).", "RPA+ single point on r²SCAN's orbitals, in the DFT code, 2 runs (81 atoms): 496 to 591 s each on 32 vCPUs (AMD EPYC).", "RPA+ single point on HSE06's orbitals, in the DFT code, 2 runs (81 atoms): 603 to 699 s each on 32 vCPUs (AMD EPYC)."]}